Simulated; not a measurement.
{"formula": "CdS", "space_group": "P6_3mc", "property": "point defect", "of": {"defect": "P on S's site", "site": ["S", "2b", "1/3", "2/3", 0.9584]}, "method": {"name": "r²SCAN+rVV10 supercell at one k-point, searched from several starting structures in PBEsol, corrected for its size, and set against HSE06's band edges", "program": "VASP 6.6.1, with our DFT code for the band edges and the permittivity, and pydefect 0.10.1 for the correction", "known_error": "Twenty-four acceptors' levels were 0.26 eV from measured ones on average, and mostly too deep, and localised holes were up to 0.8 eV too deep; formation energies were 0.5 eV off for Schottky and Frenkel pairs, nearly all in halides, and a like calculation of neutral oxygen vacancies was 0.8 eV off."}, "notes": ["Charges from +3 to −1 were calculated, in a supercell of 84 atoms whose images lie 11.0 Å apart. There, at one mean-value k-point, away from Γ, VASP relaxed 18 defect structures with PBEsol, and then, with r²SCAN+rVV10, the best at each charge that the defect held. A relaxation stops, often at its first step in the second functional, once it is predicted to gain under 4 meV more in the first or 8 meV in the second, and that gain is counted. One that runs out of steps may have up to 50 meV left. The size correction (after Kumagai and Oba) uses a static permittivity of 8.8 to 8.9 by axis. Of three sites it is on the one that is lowest at a charge of −1, by 0.00 and 0.02 eV in PBEsol. Its other charges were started only there, and on another site its levels may differ.", "The remaining notes are on the crystal's structure and ground state.", "A crystal with this formula and space group has been made, but this one began from another, predicted structure, and needn't have the same arrangement of atoms.", "The gap in r²SCAN+rVV10 is typically 20 to 30% too narrow, by our tests."], "caution": "Some of these results are doubtful; see the notes after them.", "values": {"host_band_gap_eV": 2.17, "stable_charges": [2, 1, 0, -1], "transition_levels": [{"charges": "+2/+1", "above_valence_band_eV": 0.17, "below_conduction_band_eV": 2.0}, {"charges": "+1/0", "above_valence_band_eV": null, "below_conduction_band_eV": null}, {"charges": "0/-1", "above_valence_band_eV": 1.03, "below_conduction_band_eV": 1.14, "kind": "hole localised at the defect"}], "formation_energy_with_fermi_level_at_valence_band_top_eV": {"+2": 0.78, "+1": 0.95, "0": 1.25, "-1": 2.28}, "formation_energy_with_fermi_level_in_mid_gap_eV": 1.19, "growth_for_these_energies": {"favours_the_defect": "most", "chemical_potentials_from_elements_at_0_K_eV": {"P": -0.24, "S": -1.52}, "in_equilibrium_with": ["solid CdP₂ from the Materials Project", "solid Cd₃P₂ from the Materials Project"]}, "unpaired_electrons": {"+2": 1, "+1": 0, "0": 1, "-1": 0}}, "structure": {"cell": {"a": 4.139, "c": 20.245}, "sites": [["Cd", "2a", 0, 0, 0], ["Cd", "2b", "1/3", "2/3", 0.1665], ["Cd", "2b", "1/3", "2/3", 0.8332], ["S", "2a", 0, 0, 0.1252], ["S", "2b", "1/3", "2/3", 0.2917], ["S", "2b", "1/3", "2/3", 0.9584]], "relaxed_in": "r²SCAN+rVV10", "starting_structure": "a calculated one from the Alexandria database"}, "ground_state": {"method": "r²SCAN+rVV10", "program": "our DFT code", "energy_above_hull_meV_per_atom": 0, "magnetic_order": "none"}, "notes_on_the_results": {"notes": ["Aligned by the mean electrostatic potential, HSE06's valence-band top lies 0.37 eV below r²SCAN+rVV10's, and its conduction-band bottom 0.26 eV above r²SCAN+rVV10's, whose gap is 1.53 eV with the supercell's settings. Unless it is said below, a deep level stays put while those edges move, so its depth changes by that edge's shift.", "The level (+1/0) isn't settled, since if the localised hole comes out too deep, it comes out too near the valence band. The crossing (+1/−1) doesn't depend on that, and lies 0.66 eV above the valence-band top. At the level (0/−1) the hole is localised on a single P (one with 4 Cd neighbours). Its energy is taken from the orbital that it empties, in the distorted cell with that orbital filled, since r²SCAN would spread it out, and moves with the valence-band top from r²SCAN to HSE06. In our tests holes that spread this far over their neighbours came out 0.2 to 0.3 eV too deep in a cell of the usual size.", "At a charge of −1, it has 4 Cd at 2.46 Å, where S had 4 Cd at 2.53 Å. At a charge of +1, it has 1 S at 2.22 Å and 3 Cd at 2.45 to 2.56 Å, where S had 4 Cd at 2.53 Å (of which 1 Cd is now 4.32 Å away), and lies 1.4 Å off the site, and one Cd atom has moved 0.9 Å off its site. At a charge of +2, with one unpaired electron and 41% of the atoms' spin on one P, it has 1 S at 2.13 Å and 2 Cd at 2.48 to 2.67 Å, where S had 4 Cd at 2.53 Å (of which 2 Cd are now 2.76 to 4.52 Å away), and lies 1.5 Å off the site, and one Cd atom has moved 0.9 Å off its site. At a charge of 0 the defect has the localised hole. 36% of its orbital is on one P, with 19% in all on two Cd and 16% in all on two S nearby. The P's 4 bonds to Cd, of 2.46 Å, lengthen by between 0.03 and 0.12 Å.", "At a charge of +3 it or the atoms near it can rearrange, but the best such structure that was found misses being stable by 0.14 eV where it comes nearest: it has 1 S at 2.05 Å and 2 Cd at 2.49 to 2.66 Å, where S had 4 Cd at 2.53 Å (of which 2 Cd are now 2.81 to 4.21 Å away), and lies 1.2 Å off the site, and one Cd atom has moved 0.9 Å off its site.", "The following capture's numbers are only for information, and aren't settled, since the carrier is loosely trapped, and in GaN such a one's emission came out 0.8 eV too low. At a charge of 0 the defect can capture an electron from the conduction-band bottom, which frees 1.14 eV. The atoms then move, by 3.6 amu^½ Å in mass-weighted distance, and give 0.35 eV to phonons, so the emission peaks at 0.79 eV. Of that relaxation, 0.09 eV is the correction for the cell's size, mostly for the ions' polarisation beyond it. The motion and its forces are only those within the cell. By the forces that set off that motion, the phonons' mean energy is 27 meV, and so the Huang–Rhys factor is 13. That makes the band 0.23 eV wide at half its height in the cold, and 0.33 eV at 300 K. The two states' parabolas cross 0.44 eV up, which is the classical barrier to capture without light. Any error in HSE06's gap passes into these energies.", "That near the valence-band top, and at so high a charge, (+2/+1) may not lie in the gap at all, given the error of the correction for the cell's size.", "These numbers aren't settled, and are only for information. With the Fermi level at the valence-band top, the formation energy came out at 0.92 eV at a charge of +3. Counted from the valence-band top, the runs put the level (+1/0) at 0.30 eV.", "The level (+2/+1) lies inside r²SCAN's own valence band, and would leave the gap if it moved with that edge to HSE06's. The charge +1 is stable by only 0.06 eV, which is within this method's error, so it may not be stable at all. Only the nearest neighbours are listed, so longer bonds may be left out."]}, "run_times": {"this_property": ["Our DFT code, r²SCAN single point, 2 runs (12 atoms): 14 s (72 k-points) and 17 s (162 k-points) on 4 vCPUs (Intel Xeon).", "Our DFT code, r²SCAN single point with band energies, 2 runs (12 atoms, 72 k-points): 14 s (bands at 3 k-points) and 25 s (bands at 32 k-points) on 4 vCPUs (Intel Xeon).", "Our DFT code, HSE06 single point (12 atoms, 72 k-points): 48 s on 16 vCPUs (AMD EPYC).", "Our DFT code, r²SCAN single point with band energies (12 atoms, 98 k-points, bands at 4 k-points): 17 s on 4 vCPUs (AMD EPYC).", "Our DFT code, r²SCAN DFPT Γ-point phonons, permittivity and Born charges with their ground state (12 atoms, 98 k-points, 200-point k-mesh for the density and further k-points of its own for the field's response): 59 s on 16 vCPUs (AMD EPYC).", "pydefect, finite-size charge corrections, 24 runs: 2 to 4 s each on 4 vCPUs (AMD EPYC), summing to 60 s.", "Its runs, timed or not, include those on the perfect crystal, and any on an element, but not those behind its hull of competing phases."]}}